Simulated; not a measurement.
{"formula": "K4Ni3O6", "space_group": "P1", "property": "orbital make-up of the electronic states", "method": {"name": "r²SCAN+U (U = 2.4 eV on Ni), with Löwdin's projections of the states", "program": "our DFT code", "known_error": "In our tests on eleven compounds of Cr to Ni, VASP's U, which acts on other orbitals than our DFT code's, gave the d states 1 to 9 points more of the valence edge, in one made the lowest empty state another band's, and moved the d states' centre up by up to 0.4 eV and the anion's p down by up to 0.6 in the five where those were compared, while another choice of orbitals often changes a share by 10 to 60% of itself."}, "notes": ["Our DFT code projects the states on free atoms' orbitals, made orthogonal by Löwdin's method, and our own script averages over energy, so counts and shares are approximate.", "A shell's centre is the mean energy of the middle 80% of its filled states, over all its element's atoms, and its marks are the means around their 10% and 90% points. Its count includes its share of the bonds, so a formally empty shell has one too.", "What a shell has below the lowest energy that is counted, as in the 2s bands of N, O and F, is left out, so its count can be short.", "Energies are from the valence-band top, and states are counted down to −12 eV, or −17 for K 3p. A shell may have gaps between its marks, so its centre is a mean and needn't be a level. Weight in a distant band can pull a mark far out, and the centre too.", "The U lowers the filled states of the shell that it acts on and raises the empty ones, so these figures depend on its size.", "The shares of the highest filled and the lowest empty state are means over any states that are degenerate with them. Those within 0.3 eV can differ, since a flatter band nearby can outweigh that state.", "The rest of the states lies in shells that aren't named, such as most elements' outer s, or in no orbital, as between the atoms. Most metals' empty p shells aren't projected on, so their neighbours' counts and shares take in part of that weight.", "The remaining notes are on the crystal's structure and ground state.", "In our tests on oxides, the gap in r²SCAN with a U missed measured ones by 0.5 eV on average, and was about as often too wide as too narrow.", "r²SCAN+U can choose the wrong magnetic order, or give one to a crystal that really has none.", "With a U, an order of the d orbitals can distort a crystal far more than it really does."], "caution": "The crystal's structure or ground state is in some doubt; see the notes after the results.", "values": {"filled_shells": {"K 3p": {"electrons_per_atom": 5.9, "centre_eV": -13.14, "lower_mark_eV": -13.4, "upper_mark_eV": -12.9}, "Ni 3d": {"electrons_per_atom": 8.2, "centre_eV": -3.11, "lower_mark_eV": -5.7, "upper_mark_eV": -0.6}, "O 2p": {"electrons_per_atom": 5.1, "centre_eV": -2.99, "lower_mark_eV": -5.4, "upper_mark_eV": -1.0}}, "shares_within_0.3_eV_of_the_valence_band_top_percent": {"Ni 3d": 50, "O 2p": 47, "the rest": 3}, "shares_within_0.3_eV_of_the_conduction_band_bottom_percent": {"Ni 3d": 70, "O 2p": 28, "the rest": 2}, "shares_of_the_highest_filled_state_percent": {"O 2p": 49, "Ni 3d": 49, "the rest": 2}, "shares_of_the_lowest_empty_state_percent": {"Ni 3d": 72, "O 2p": 26, "the rest": 3}}, "structure": {"cell": {"a": 5.387, "b": 5.428, "c": 7.769, "alpha": 89.03, "beta": 88.28, "gamma": 68.44}, "sites": [["K", "1a", 0, 0, 0], ["K", "1a", 0.0225, 0.0316, 0.5078], ["K", "1a", 0.6586, 0.672, 0.2611], ["K", "1a", 0.6993, 0.7037, 0.7784], ["Ni", "1a", 0.3012, 0.3093, 0.223], ["Ni", "1a", 0.3516, 0.3512, 0.8925], ["Ni", "1a", 0.375, 0.3902, 0.5608], ["O", "1a", 0.0801, 0.4804, 0.0439], ["O", "1a", 0.1285, 0.5504, 0.3958], ["O", "1a", 0.2178, 0.6254, 0.7295], ["O", "1a", 0.48, 0.0749, 0.0479], ["O", "1a", 0.5269, 0.1497, 0.4003], ["O", "1a", 0.6168, 0.2207, 0.7354]], "relaxed_in": "r²SCAN+U (U = 2.4 eV on Ni)", "starting_structure": "a calculated one from the Materials Project"}, "ground_state": {"method": "r²SCAN+U", "program": "our DFT code", "energy_above_hull_meV_per_atom": 1, "magnetic_order": "antiferromagnetic"}, "notes_on_the_results": {"notes": ["The highest energy at which K 3p holds most of the states is −12.80 eV, and the next band begins 6.40 eV above that.", "The remaining notes are on the crystal's structure and ground state.", "The crystal's relaxation began in space group C2/m with 13 atoms in the primitive cell, and didn't keep that symmetry.", "The electrons with a U may settle in several states, and this is the lowest that a search found in this cell."]}, "run_times": {"this_property": ["Our DFT code, r²SCAN+U single point with density of states (26 atoms, 96 k-points, 539-point k-mesh for the density of states, spin-polarised): 6.7 min on 16 vCPUs (AMD EPYC)."]}}